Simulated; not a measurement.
{"formula": "Rb2ReBr2Cl4", "space_group": "I4/mmm", "property": "orbital make-up of the electronic states", "method": {"name": "r²SCAN+rVV10, with Löwdin's projections of the states", "program": "our DFT code", "known_error": "In our tests on 61 crystals, our DFT code and VASP agreed within 0.05 eV on a centre and 1 point on a share nine times in ten, but another choice of orbitals often changes a share by 10 to 60% of itself, and typically moves a centre by 0.1 eV, or by 0.3 for an early metal's d and 0.7 for a metal's p."}, "notes": ["Our DFT code projects the states on free atoms' orbitals, made orthogonal by Löwdin's method, and our own script averages over energy, so counts and shares are approximate.", "A shell's centre is the mean energy of the middle 80% of its filled states, over all its element's atoms, and its marks are the means around their 10% and 90% points. Its count includes its share of the bonds, so a formally empty shell has one too.", "Energies are from the valence-band top, and states are counted down to −12 eV, or −17 for Rb 4p, Br 4p and Cl 3p. A shell may have gaps between its marks, so its centre is a mean and needn't be a level. Weight in a distant band can pull a mark far out, and the centre too.", "The shares of the highest filled and the lowest empty state are means over any states that are degenerate with them. Those within 0.3 eV can differ, since a flatter band nearby can outweigh that state.", "The rest of the states lies in shells that aren't named, such as most elements' outer s, or in no orbital, as between the atoms. Most metals' empty p shells aren't projected on, so their neighbours' counts and shares take in part of that weight.", "These states are calculated without spin–orbit coupling, which would split Br 4p, Rb 4p and Re 5d.", "The remaining notes are on the crystal's structure and ground state.", "Without a U, the gap in r²SCAN+rVV10 of a compound with moments on an open d shell can be several times too narrow.", "With spin–orbit coupling a gap in r²SCAN+rVV10 is usually too narrow, so it needn't be nearer the real one than the gap without.", "The magnetic orders were compared without spin–orbit coupling, which is strong on Re, and can change which is lowest.", "r²SCAN+rVV10 can choose the wrong magnetic order, or give one to a crystal that really has none."], "structure": {"cell": {"a": 7.136, "c": 10.05}, "sites": [["Rb", "4d", 0, 0.5, 0.25], ["Re", "2a", 0, 0, 0], ["Br", "4e", 0, 0, 0.2505], ["Cl", "8h", 0.2342, 0.2342, 0]], "relaxed_in": "r²SCAN+rVV10", "starting_structure": "a calculated one from the Alexandria database"}, "values": {"filled_shells": {"Rb 4p": {"electrons_per_atom": 6.0, "centre_eV": -9.8, "lower_mark_eV": -9.8, "upper_mark_eV": -9.8}, "Re 5d": {"electrons_per_atom": 5.0, "centre_eV": -2.97, "lower_mark_eV": -4.7, "upper_mark_eV": -0.2}, "Br 4p": {"electrons_per_atom": 5.4, "centre_eV": -2.24, "lower_mark_eV": -4.2, "upper_mark_eV": -1.0}, "Cl 3p": {"electrons_per_atom": 5.5, "centre_eV": -2.84, "lower_mark_eV": -4.7, "upper_mark_eV": -1.3}}, "shares_within_0.3_eV_of_the_valence_band_top_percent": {"Re 5d": 54, "Cl 3p": 26, "Br 4p": 17, "the rest": 2}, "shares_within_0.3_eV_of_the_conduction_band_bottom_percent": {"Re 5d": 76, "Cl 3p": 13, "Br 4p": 7, "the rest": 4}, "shares_of_the_highest_filled_state_percent": {"Re 5d": 55, "Cl 3p": 44, "the rest": 1}, "shares_of_the_lowest_empty_state_percent": {"Re 5d": 77, "Cl 3p": 16, "the rest": 7}}, "ground_state": {"method": "r²SCAN+rVV10", "program": "our DFT code", "energy_above_hull_meV_per_atom": 4, "magnetic_order": "antiferromagnetic"}, "notes_on_the_results": {"notes": ["The highest energy at which Rb 4p holds most of the states is −9.72 eV, and the next band begins 4.05 eV above that."]}, "run_times": {"this_property": ["Our DFT code, r²SCAN+rVV10 single point with density of states (18 atoms, 48 k-points, 384-point k-mesh for the density of states, spin-polarised): 44 s on 16 vCPUs (Intel Xeon)."]}}